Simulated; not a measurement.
{"formula": "Cd4BeS5", "space_group": "I-4", "property": "point defect", "of": {"defect": "S vacancy", "site": ["S", "2c", 0, 0.5, 0.25]}, "method": {"name": "HSE06 supercell at one k-point, with the atoms held where r²SCAN left them after a search in PBEsol, and corrected for its size", "program": "VASP 6.6.1, with our DFT code for the band gap and the permittivities, and pydefect 0.10.1 for the correction", "known_error": "Seven anion vacancies' levels were 0.5 eV from measured ones on average."}, "notes": ["The remaining notes are on the crystal's structure and ground state.", "The gap in r²SCAN is typically 20 to 30% too narrow, by our tests."], "caution": "Some of these results are doubtful; see the notes after them.", "values": {"host_band_gap_eV": 2.6, "stable_charges": [2, 0], "transition_levels": [{"charges": "+2/0", "above_valence_band_eV": 1.41, "below_conduction_band_eV": 1.19}]}, "structure": {"cell": {"a": 8.922, "c": 5.691}, "sites": [["Cd", "8g", 0.1045, 0.2902, 0.4999], ["Be", "2a", 0, 0, 0], ["S", "2c", 0, 0.5, 0.25], ["S", "8g", 0.0837, 0.8217, 0.786]], "relaxed_in": "r²SCAN", "starting_structure": "a calculated one, made by putting other elements into a structure from the Materials Project or the Crystallography Open Database and relaxing it with the learned potential PET-OMat"}, "ground_state": {"method": "r²SCAN", "program": "our DFT code", "energy_above_hull_meV_per_atom": 25, "magnetic_order": "none"}, "notes_on_the_results": {"notes": ["Charges from +2 to −2 were calculated, in a supercell of 50 atoms whose images lie 10.6 Å apart. There, at one mean-value k-point, away from Γ, VASP relaxed 14 defect structures with PBEsol, and then, with r²SCAN, the best at each charge that the defect held. A relaxation stops, often at its first step in the second functional, once it is predicted to gain under 4 meV more in the first or 8 meV in the second, and that gain is counted. One that runs out of steps may have up to 50 meV left. The size correction (after Kumagai and Oba) uses a static permittivity of 9.1. Of two sites it is on the one that is lowest at a charge of +2, by 0.01 eV in PBEsol. Its other charges were started only there, and on another site its levels may differ.", "VASP then ran HSE06 on five of the defect's structures and on the perfect cell, with the atoms held. Those are the states that were stable in r²SCAN or might become so, and the hybrid hasn't tested any other charge. The valence-band top is the perfect cell's highest level, moved by r²SCAN's step from its k-point to the true top, and the gap of 2.6 eV is HSE06's by our DFT code.", "As the Fermi level rises through the gap, the defect's charge goes from +2 to 0. (+2/0) lies 1.41 eV above the valence-band top and 1.19 eV below the conduction-band bottom. It takes more than one electron at once (negative U), and there the charge +1 lies 0.41 eV higher. No negative state was found to be stable in the gap (though the crossing (0/−1) lies only 0.25 eV inside the conduction band).", "Counting from the valence-band top, the study from r²SCAN's energies, in the same gap, has (+2/0) at 1.25 eV.", "At a charge of +2, its 4 nearest Cd (at first 2.53 Å away) move about 0.5 Å outwards. At a charge of 0, its 4 nearest Cd (at first 2.53 Å away) move by 0.1 to 0.6 Å inwards.", "HSE06 often makes so wide a gap too narrow, by a few tenths of an eV or, in the widest, by over 2 eV, so levels may lie further from one edge or both than is given, and one just inside the true gap may be missed."]}, "run_times": {"this_property": ["Our DFT code, r²SCAN single point (10 atoms, 45 k-points): 7 s on 4 vCPUs (Intel Xeon 6975P-C).", "Our DFT code, HSE06 single point (10 atoms, 45 k-points): 35 s on 16 vCPUs (AMD EPYC).", "Our DFT code, r²SCAN single point with band energies (10 atoms, 5×5×5 k-mesh, bands at 4 k-points): 13 s on 4 vCPUs (AMD EPYC).", "Our DFT code, r²SCAN DFPT Γ-point phonons, permittivity and Born charges with their ground state (10 atoms, 81 k-points, further k-points of its own for the field's response): 49 s on 16 vCPUs (AMD EPYC).", "pydefect, finite-size charge corrections, 19 runs: 2 to 3 s each on 4 vCPUs, summing to 41 s.", "Its runs, timed or not, include those on the perfect crystal, and the semilocal search for the defect's structures."]}}